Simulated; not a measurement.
{"series": "Core levels after adsorption of compounds of Mo on bare monoclinic HfO₂(001)", "what_changes": "the ligands", "about": "These values are gathered from the members' own records, and the series may have further members that aren't given here. A pair of members is compared in the methods that have both. The methods disagree on it if two put it in opposite orders, each by more than any stated margin, and it's otherwise too close to tell if one is within that margin. Signs are counted likewise. A percentage is null where the mean size is within the margin. Agreement between methods doesn't show that they're right.", "quantities": [{"quantity": "Mo 3d5/2 binding energy from the clean face's vacuum level, in eV", "methods_and_checks": ["Plane-wave PAW DFT in VASP 6.6.1, as the difference of total energies with and without a core hole, corrected on a surface for the hole's periodic images. Each functional takes the same structure, which r²SCAN+rVV10 in our DFT code relaxed, mostly from a learned potential's proposal. Each element's binding energies are tied to one measured line, so the functionals' agreement on their size shows little, and it's their changes between members that test them. The runs have a frozen core, and on our test molecules r²SCAN's 2p shifts of Al, Si, P and S were on average 6 to 7% larger than all-electron PySCF's, by up to 0.6 eV, and some metals' were off by as large a share or more. A small shift whose initial- and final-state parts nearly cancel can be off by a larger one. A member with unlike atoms of an element gives the sort that its note names. Unless the quantity names an element, that atom can be of another element from one member to the next, as the one that binds comes first. Outside metals each face has its own zero, its vacuum level, so a change of binding energy between faces includes that of their potentials, and spectra wouldn't show it as it stands. Members can differ in their site and coverage, and their own records have the known errors."], "members": [{"member": "MoO2Cl2", "note": "3d5/2 of Mo in MoO2Cl2, bonded to 2 O and 2 Cl, and to 2 O of the surface; its own record has a doubt; its sort is unchecked against measurements. Its energy was slow to settle, probably as electrons drifted into a level that the hole pulls down, so every functional's value may include some or all of that transfer.", "r²SCAN": 238.09, "HSE06": 238.87, "PBEsol": 237.56}, {"member": "MoF6", "note": "3d5/2 of Mo in MoF6, bonded to 6 F, and to O of the surface; its own record has a doubt; its sort is unchecked against measurements. Its energy was slow to settle, probably as electrons drifted into a level that the hole pulls down, so every functional's value may include some or all of that transfer. Its values, but for PBEsol's, are from a second start, which stops sooner, with less transfer of electrons, and where a transfer is real the first may be the better.", "HSE06": 241.36, "PBEsol": 239.55}, {"member": "Mo(CO)6", "note": "", "r²SCAN": 233.37, "HSE06": 233.41, "PBEsol": 233.31}]}, {"quantity": "shift of the named atom's line from the free molecule's, in eV", "methods_and_checks": ["Plane-wave PAW DFT in VASP 6.6.1, as the difference of total energies with and without a core hole, corrected on a surface for the hole's periodic images. Each functional takes the same structure, which r²SCAN+rVV10 in our DFT code relaxed, mostly from a learned potential's proposal. Each element's binding energies are tied to one measured line, so the functionals' agreement on their size shows little, and it's their changes between members that test them. The runs have a frozen core, and on our test molecules r²SCAN's 2p shifts of Al, Si, P and S were on average 6 to 7% larger than all-electron PySCF's, by up to 0.6 eV, and some metals' were off by as large a share or more. A small shift whose initial- and final-state parts nearly cancel can be off by a larger one. A member with unlike atoms of an element gives the sort that its note names. Unless the quantity names an element, that atom can be of another element from one member to the next, as the one that binds comes first. Outside metals each face has its own zero, its vacuum level, so a change of binding energy between faces includes that of their potentials, and spectra wouldn't show it as it stands. Members can differ in their site and coverage, and their own records have the known errors."], "members": [{"member": "MoO2Cl2", "note": "3d5/2 of Mo in MoO2Cl2, bonded to 2 O and 2 Cl, and to 2 O of the surface; counted from free MoO2Cl2's Mo bonded to 2 O and 2 Cl; its own record has a doubt; its sort is unchecked against measurements. Its energy was slow to settle, probably as electrons drifted into a level that the hole pulls down, so every functional's value may include some or all of that transfer.", "r²SCAN": -1.53, "HSE06": -1.4, "PBEsol": -1.58}, {"member": "MoF6", "note": "3d5/2 of Mo in MoF6, bonded to 6 F, and to O of the surface; counted from free MoF6's Mo bonded to 6 F; its own record has a doubt; its sort is unchecked against measurements. Its energy was slow to settle, probably as electrons drifted into a level that the hole pulls down, so every functional's value may include some or all of that transfer. Its values, but for PBEsol's, are from a second start, which stops sooner, with less transfer of electrons, and where a transfer is real the first may be the better.", "HSE06": -3.47, "PBEsol": -3.36}, {"member": "Mo(CO)6", "note": "", "r²SCAN": -1.48, "HSE06": -1.44, "PBEsol": -1.49}]}, {"quantity": "O 1s binding energy from the clean face's vacuum level, in eV", "methods_and_checks": ["Plane-wave PAW DFT in VASP 6.6.1, as the difference of total energies with and without a core hole, corrected on a surface for the hole's periodic images. Each functional takes the same structure, which r²SCAN+rVV10 in our DFT code relaxed, mostly from a learned potential's proposal. Each element's binding energies are tied to one measured line, so the functionals' agreement on their size shows little, and it's their changes between members that test them. The runs have a frozen core, and on our test molecules r²SCAN's 2p shifts of Al, Si, P and S were on average 6 to 7% larger than all-electron PySCF's, by up to 0.6 eV, and some metals' were off by as large a share or more. A small shift whose initial- and final-state parts nearly cancel can be off by a larger one. A member with unlike atoms of an element gives the sort that its note names. Unless the quantity names an element, that atom can be of another element from one member to the next, as the one that binds comes first. Outside metals each face has its own zero, its vacuum level, so a change of binding energy between faces includes that of their potentials, and spectra wouldn't show it as it stands. Members can differ in their site and coverage, and their own records have the known errors."], "members": [{"member": "MoO2Cl2", "note": "1s of O in MoO2Cl2, bonded to Mo, and to Hf of the surface; its own record has a doubt; its sort is unchecked against measurements", "r²SCAN": 536.39, "HSE06": 536.38, "PBEsol": 536.47}, {"member": "Mo(CO)6", "note": "", "r²SCAN": 537.32, "HSE06": 537.32, "PBEsol": 537.39}], "agreement": {"margin": 0.1, "all methods": {"on_each_member's_sign": {"agree": 2, "disagree": 0}, "on_each_pair's_order": {"agree": 1, "disagree": 0}}, "HSE06 against r²SCAN": {"on_each_member's_sign": {"agree": 2, "disagree": 0}, "on_each_pair's_order": {"agree": 1, "disagree": 0}, "mean_difference": -0.005, "mean_absolute_difference_as_percent_of_the_mean_size": 0.0, "mean_absolute_difference_in_changes_between_members_as_percent_of_their_mean_size": 1.1}, "PBEsol against r²SCAN": {"on_each_member's_sign": {"agree": 2, "disagree": 0}, "on_each_pair's_order": {"agree": 1, "disagree": 0}, "mean_difference": 0.075, "mean_absolute_difference_as_percent_of_the_mean_size": 0.0, "mean_absolute_difference_in_changes_between_members_as_percent_of_their_mean_size": 1.1}}}, {"quantity": "shift from the substrate's own line, of a surface atom that the species has changed, in eV", "methods_and_checks": ["Plane-wave PAW DFT in VASP 6.6.1, as the difference of total energies with and without a core hole, corrected on a surface for the hole's periodic images. Each functional takes the same structure, which r²SCAN+rVV10 in our DFT code relaxed, mostly from a learned potential's proposal. Each element's binding energies are tied to one measured line, so the functionals' agreement on their size shows little, and it's their changes between members that test them. The runs have a frozen core, and on our test molecules r²SCAN's 2p shifts of Al, Si, P and S were on average 6 to 7% larger than all-electron PySCF's, by up to 0.6 eV, and some metals' were off by as large a share or more. A small shift whose initial- and final-state parts nearly cancel can be off by a larger one. A member with unlike atoms of an element gives the sort that its note names. Unless the quantity names an element, that atom can be of another element from one member to the next, as the one that binds comes first. Outside metals each face has its own zero, its vacuum level, so a change of binding energy between faces includes that of their potentials, and spectra wouldn't show it as it stands. Members can differ in their site and coverage, and their own records have the known errors."], "members": [{"member": "MoO2Cl2", "note": "4f7/2 of surface Hf bonded to 4 O, and to O of the species; its own record has a doubt; its sort is unchecked against measurements", "r²SCAN": -0.13, "HSE06": -0.12, "PBEsol": -0.1}, {"member": "MoF6", "note": "4f7/2 of surface Hf bonded to 5 O, and to 2 F of the species; its own record has a doubt; its sort is unchecked against measurements", "r²SCAN": 0.52, "HSE06": 0.57, "PBEsol": 0.49}, {"member": "Mo(CO)6", "note": "4f7/2 of surface Hf bonded to 5 O, and to O of the species; its sort is unchecked against measurements", "r²SCAN": -0.09, "HSE06": -0.08, "PBEsol": -0.08}], "agreement": {"margin": 0.1, "all methods": {"on_each_member's_sign": {"agree": 1, "disagree": 0, "too_close_to_tell": 2}, "on_each_pair's_order": {"agree": 2, "disagree": 0, "too_close_to_tell": 1}}, "HSE06 against r²SCAN": {"on_each_member's_sign": {"agree": 2, "disagree": 0, "too_close_to_tell": 1}, "on_each_pair's_order": {"agree": 2, "disagree": 0, "too_close_to_tell": 1}, "mean_difference": 0.0233, "mean_absolute_difference_as_percent_of_the_mean_size": 9.5, "mean_absolute_difference_in_changes_between_members_as_percent_of_their_mean_size": 6.2}, "PBEsol against r²SCAN": {"on_each_member's_sign": {"agree": 1, "disagree": 0, "too_close_to_tell": 2}, "on_each_pair's_order": {"agree": 2, "disagree": 0, "too_close_to_tell": 1}, "mean_difference": 0.00333, "mean_absolute_difference_as_percent_of_the_mean_size": 9.5, "mean_absolute_difference_in_changes_between_members_as_percent_of_their_mean_size": 9.2}}}]}